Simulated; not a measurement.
{"series": "Rh(cod)* → Rh* + cod* (cod is 1,5-cyclooctadiene, C8H12), on the clean faces of conductors", "what_changes": "the face", "about": "These values are gathered from the members' own records, and the series may have further members that aren't given here. A pair of members is compared in the methods that have both. The methods disagree on it if two put it in opposite orders, each by more than any stated margin, and it's otherwise too close to tell if one is within that margin. Signs are counted likewise. A percentage is null where the mean size is within the margin. Agreement between methods doesn't show that they're right.", "quantities": [{"quantity": "the reaction's energy, in eV", "methods_and_checks": ["Plane-wave PAW DFT. rev-vdW-DF2 made the structures and vibrations, from starts that learned potentials proposed, and r²SCAN+rVV10, optB88-vdW and RPBE are single points on those structures. optB88-vdW is close kin to rev-vdW-DF2, so their agreement shows little, and RPBE has no dispersion, so it binds large fragments too weakly. A star marks what is adsorbed. Each fragment is alone in its cell on a clean face, where a film that grows is crowded and rough. Energies are electronic, with no zero-point energy unless they say so. Against 9 binding energies of H, O and small molecules on Ru, Rh and Ir, derived from measurements, the mean absolute error was 0.33 eV (29% of the mean size) in rev-vdW-DF2, 0.49 (43%) in r²SCAN+rVV10, 0.33 (29%) in optB88-vdW and 0.29 (25%) in RPBE. In rev-vdW-DF2, all of them were too strong. RPBE's error is mostly that of NH₃ and two alkanes, which it binds too weakly or not at all. In rev-vdW-DF2, 7 differences between them of over 0.2 eV (0.61 on average) were 25% off, and 100% had the right sign. So rev-vdW-DF2 missed our pass mark (0.2 eV and 25%, with differences under 50% off and 85% right in sign). Trends between faces are barely tested. No measured case had a halogen, a precursor or a large ligand, or was on Mo or a compound. In all 26 whole reactions that were checked against tabulated enthalpies (of metal halides, carbonyls and RuO₄), all four methods put the way from the gaseous precursor to the film too far uphill, by a mean 1.6 to 1.9 eV a molecule (47% to 57% of the mean size). Their spread doesn't show this error, and how it's shared among the steps is unknown."], "members": [{"member": "Rh(100)", "rev-vdW-DF2": 0.39, "r²SCAN+rVV10": 0.27, "optB88-vdW": 0.44, "RPBE": 1.06}, {"member": "Rh(111)", "rev-vdW-DF2": 0.93, "r²SCAN+rVV10": 0.78, "optB88-vdW": 1.02, "RPBE": 1.67}, {"member": "Rh(211)", "rev-vdW-DF2": 0.19, "r²SCAN+rVV10": 0.16, "optB88-vdW": 0.18, "RPBE": 0.27}], "agreement": {"margin": 0.05, "all methods but RPBE": {"on_each_member's_sign": {"agree": 3, "disagree": 0}, "on_each_pair's_order": {"agree": 3, "disagree": 0}}, "all methods": {"on_each_member's_sign": {"agree": 3, "disagree": 0}, "on_each_pair's_order": {"agree": 3, "disagree": 0}}, "r²SCAN+rVV10 against rev-vdW-DF2": {"on_each_member's_sign": {"agree": 3, "disagree": 0}, "on_each_pair's_order": {"agree": 3, "disagree": 0}, "mean_difference": -0.1, "mean_absolute_difference_as_percent_of_the_mean_size": 19.9, "mean_absolute_difference_in_changes_between_members_as_percent_of_their_mean_size": 16.2}, "optB88-vdW against rev-vdW-DF2": {"on_each_member's_sign": {"agree": 3, "disagree": 0}, "on_each_pair's_order": {"agree": 3, "disagree": 0}, "mean_difference": 0.0433, "mean_absolute_difference_as_percent_of_the_mean_size": 9.9, "mean_absolute_difference_in_changes_between_members_as_percent_of_their_mean_size": 13.5}, "RPBE against rev-vdW-DF2": {"on_each_member's_sign": {"agree": 3, "disagree": 0}, "on_each_pair's_order": {"agree": 3, "disagree": 0}, "mean_difference": 0.497, "mean_absolute_difference_as_percent_of_the_mean_size": 98.7, "mean_absolute_difference_in_changes_between_members_as_percent_of_their_mean_size": 89.2}}}, {"quantity": "the barrier, as the rise from the reactants to the highest of them, the top and the products, in eV", "methods_and_checks": ["Plane-wave PAW DFT. rev-vdW-DF2 made the structures and vibrations, from starts that learned potentials proposed, and r²SCAN+rVV10, optB88-vdW and RPBE are single points on those structures. optB88-vdW is close kin to rev-vdW-DF2, so their agreement shows little, and RPBE has no dispersion, so it binds large fragments too weakly. A star marks what is adsorbed. Each fragment is alone in its cell on a clean face, where a film that grows is crowded and rough. Energies are electronic, with no zero-point energy unless they say so. Against 15 barriers of small molecules on Ru, Rh, Ir and NiAl, derived from measurements (three are those of functionals that match molecular beams, one of them RPBE), the mean absolute error was 0.41 eV (46% of the mean size) in rev-vdW-DF2, 0.50 (55%) in r²SCAN+rVV10, 0.35 (39%) in optB88-vdW and 0.16 (18%) in RPBE. On average rev-vdW-DF2 put the 7 from the gas 0.56 eV (77%) too low, the 5 splittings on the surface 0.29 eV (31%) too low and the 3 recombinations 0.28 eV (22%) too high. In rev-vdW-DF2, 29 differences between them of over 0.2 eV (0.87 on average) were 58% off, and 86% had the right sign. So rev-vdW-DF2 missed our pass mark (0.2 eV and 25%, with differences under 50% off and 85% right in sign). RPBE met it. Trends between faces are barely tested. No measured case had a halogen, a precursor or a large ligand, or was on Mo or a silicide. In all 26 whole reactions that were checked against tabulated enthalpies (of metal halides, carbonyls and RuO₄), all four methods put the way from the gaseous precursor to the film too far uphill, by a mean 1.6 to 1.9 eV a molecule (47% to 57% of the mean size). Their spread doesn't show this error, and how it's shared among the steps is unknown."], "members": [{"member": "Rh(100)", "note": "On the lowest proposed path DFT couldn't converge this step's saddle, so the barrier is only an estimate, which may be too high or too low. ", "r²SCAN+rVV10": 1.46, "optB88-vdW": 1.5, "RPBE": 1.83}, {"member": "Rh(111)", "rev-vdW-DF2": 1.46, "r²SCAN+rVV10": 1.32, "optB88-vdW": 1.5, "RPBE": 2.2}, {"member": "Rh(211)", "rev-vdW-DF2": 1.4, "r²SCAN+rVV10": 1.39, "optB88-vdW": 1.47, "RPBE": 1.62}]}]}